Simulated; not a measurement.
{"formula": "Mg4Cu3", "space_group": "P6/mmm", "property": "plasma frequency and Fermi velocity", "method": {"name": "r²SCAN", "program": "The DFT code and BoltzTraP2 26.3.1", "known_error": "In our tests on 28 metals, its plasma frequencies missed the measured ones by 13% in the median and were mostly too high, most of all in the magnets Fe and FeSn, at 1.7 and 2.6 times the measured."}, "notes": ["BoltzTraP2 interpolated the bands from 333 irreducible k-points. The sums over the Fermi surface are at 300 K, without spin–orbit coupling. The plasma frequency is Drude's, unscreened. All electrons are taken to have one mean free path λ, which isn't calculated. Correlations that make electrons heavier are left out."], "structure": {"cell": {"a": 5.002, "c": 5.297}, "sites": [["Mg", "2c", "1/3", "2/3", 0], ["Mg", "2e", 0, 0, 0.2551], ["Cu", "3g", 0.5, 0, 0.5]], "relaxed_in": "r²SCAN", "starting_structure": "a calculated one from the Alexandria database"}, "values": {"plasma_frequency_eV": 6.32, "rms_fermi_velocity_1e5_m_per_s": 8.97, "resistivity_times_mean_free_path_1e-16_ohm_m2": 11.6, "lowest_plasma_frequency_eV": 5.79, "highest_plasma_frequency_eV": 6.57, "resistivity_times_mean_free_path_along_best_axis_1e-16_ohm_m2": 10.8, "resistivity_times_mean_free_path_along_worst_axis_1e-16_ohm_m2": 13.6}, "ground_state": {"method": "r²SCAN", "program": "dft", "energy_above_hull_meV_per_atom": 70, "magnetic_order": "none"}, "notes_on_the_results": {"notes": ["The plasma frequency is 6.57 eV in the ab plane and 5.79 along c, with a root mean square of 6.32. On their own k-mesh, these sums have 0.31 states per eV and atom at the Fermi level.", "The resistivity times λ is 10.8 × 10⁻¹⁶ Ω m² in the ab plane and 13.6 along c, with a harmonic mean of 11.6."]}, "run_times": {"this_property": ["r²SCAN single point with band energies, 2 runs (7 atoms, 8×8×8 k-mesh): 12 s (bands at 60 k-points) and 13 s (bands at 147 k-points) on 4 vCPUs (Intel Xeon).", "r²SCAN single point with band energies, 3 runs (7 atoms, 8×8×8 k-mesh): from 9 s to 17 s (both of those: bands at 320 k-points) on 16 vCPUs (Intel Xeon), summing to 36 s.", "BoltzTraP2, band interpolation and Boltzmann transport, 3 runs (7 atoms, 5 bands): from 11 s (333 irreducible k-points) to 12 s (147 irreducible k-points) on 4 vCPUs (Intel Xeon), summing to 35 s.", "Together these used 14 vCPU-minutes."]}}